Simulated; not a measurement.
{"formula": "Ce2S3F", "space_group": "Ibam", "property": "electric field gradients and quadrupole couplings", "method": {"name": "r²SCAN", "program": "dft", "known_error": "In our tests on 74 crystals, none a known magnet or with a U, 83 quadrupole couplings lay typically 10% from the measured ones, but small ones can be far off, and in four salts with nearly degenerate d orbitals Fe's Mössbauer splittings were mostly 1.6 to 3 times too large."}, "notes": ["The gradients are for atoms at rest. Vzz is the tensor's principal value of largest size. A coupling is the size of eQVzz/h, for the isotope's tabulated quadrupole moment Q (Stone, IAEA, INDC(NDS)-0833, 2021). A site's number counts its element's sites in the structure's order.", "Spin–orbit coupling is left out, which can move the gradients at and beside Ce. In our tests it moved some heavy elements' by next to nothing, and Bi's in Bi₂Se₃ by over half.", "The gradients are those of the magnetic state, whose order, uneven filling of the orbitals or slight distortion can give a site a gradient or an asymmetry that the structure's symmetry forbids. Where it makes a site's atoms differ, the largest is given. An NQR line leaves out the hyperfine field of that order, which would split it.", "The remaining notes are on the crystal's structure and ground state.", "r²SCAN leaves the 4f electron of trivalent Ce at the Fermi level, which can make an insulator a metal. A partly filled 4f shell has several states in r²SCAN, and a calculation can end in one that is up to 0.1 eV per atom above the lowest.", "r²SCAN can give a metal moments that are too large, or that the real one lacks, and can choose the wrong order."], "caution": "Some of these results are doubtful; see the notes after them.", "values": {"sites": {"Ce": {"Vzz_1e21_V_per_m2": null}, "S1": {"Vzz_1e21_V_per_m2": -0.42, "asymmetry": 0.69, "Vzz_axis": "along b", "isotope": "33S", "quadrupole_coupling_size_MHz": 0.712, "highest_NQR_line_MHz": 0.383}, "S2": {"Vzz_1e21_V_per_m2": -0.44, "asymmetry": 0.41, "Vzz_axis": "along b", "isotope": "33S", "quadrupole_coupling_size_MHz": 0.739, "highest_NQR_line_MHz": 0.379}, "F": {"Vzz_1e21_V_per_m2": 4.71, "asymmetry": 0.11}}}, "structure": {"cell": {"a": 6.436, "b": 12.638, "c": 6.976}, "sites": [["Ce", "8j", 0.2351, 0.13, 0], ["S", "4a", 0, 0, 0.25], ["S", "8g", 0, 0.2659, 0.25], ["F", "4d", 0.5, 0, 0]], "relaxed_in": "r²SCAN", "starting_structure": "a calculated one from the Alexandria database"}, "ground_state": {"method": "r²SCAN", "program": "dft", "energy_above_hull_meV_per_atom": 83, "magnetic_order": "ferromagnetic", "kind_of_order_is_decided_in_this_method": false}, "notes_on_the_results": {"notes": ["In 10²¹ V/m², Vzz comes out as −3.62 (asymmetry 0.02) at Ce. That isn't given as a value, since the f shell may be partly filled, and this calculation can't be relied on for which of its orbitals are filled.", "By Löwdin's projections, S1's p orbital along the axis of Vzz holds 1.55 electrons, and the two across it 1.57 each on average; S2's p orbital along the axis of Vzz holds 1.57 electrons, and the two across it 1.53 each on average. These counts move charge from anions to cations, so they compare only between sites with like neighbours, and to about 0.03 electron. In our tests an imbalance of under 0.2 electron followed the gradient poorly.", "At F, a coarser mesh of k-points may change the gradient by up to a quarter, or by 0.04 × 10²¹ V/m² where it is small.", "The remaining notes are on the crystal's structure and ground state.", "The magnetic order is undecided, since the lowest states are too close to rank with confidence."]}, "run_times": {"this_property": ["r²SCAN single point with electric field gradients, 2 runs (12 atoms, spin-polarised): 2.1 min (320 k-points) and 3.6 min (720 k-points) on 16 vCPUs (Intel Xeon).", "r²SCAN single point (12 atoms, 384 k-points, spin-polarised): 3.6 min on 16 vCPUs (Intel Xeon).", "Together these used 2.5 vCPU-hours."]}}